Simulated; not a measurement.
{"formula": "LaMg4Ir", "space_group": "Pmma", "property": "relaxed structure and formation energy", "method": {"name": "r²SCAN", "program": "dft", "known_error": "On alloys and other crystals with few anions or none in our tests, it missed measured formation enthalpies by 0.05 eV per atom and volumes by 1.5% on average. Its competing phases and elements may have used any of our builds. Put on one zero, their energies agreed within 0.13 meV per atom in nine of ten, but about one magnetic run in fifty ended in another state."}, "notes": ["A learned potential took the relaxation's first steps, and DFT finished it. No distortion of lower symmetry was looked for, except any that an order of spins or orbitals brings, so the crystal may be unstable against one.", "The values with spin–orbit coupling rest on a further run, with no atom moved. All the others leave it out.", "The hull is built from a list of measured and predicted phases of these elements, in the same method. Most of those were relaxed by a learned potential and then loosely by DFT, which in a few left the potential's cell as it was.", "In our tests the cohesive energies of 22 transition metals missed by 0.4 eV per atom on average, and a compound carries its elements' errors in proportion.", "The states at the Fermi level are averaged over about 0.1 eV.", "A label such as Mg1 counts that element's sites, in the structure's order.", "The formation energy is relative to double hcp La, hcp Mg and fcc Ir.", "Our list of phases has no other structure of this formula, so none was compared."], "structure": {"cell": {"a": 8.454, "b": 4.419, "c": 7.502}, "sites": [["La", "2e", 0.25, 0, 0.4158], ["Mg", "2a", 0, 0, 0], ["Mg", "2f", 0.25, 0.5, 0.0337], ["Mg", "4j", 0.0661, 0.5, 0.7062], ["Ir", "2e", 0.25, 0, 0.7815]], "relaxed_in": "r²SCAN", "before_relaxation": {"source": "a calculated one from the Alexandria database", "space_group": "Pmma", "cell": {"a": 8.626, "b": 4.367, "c": 7.511}, "sites": [["La", "2e", 0.25, 0, 0.4142], ["Mg", "2a", 0, 0, 0], ["Mg", "2f", 0.25, 0.5, 0.0355], ["Mg", "4j", 0.0645, 0.5, 0.7044], ["Ir", "2e", 0.25, 0, 0.7846]]}}, "values": {"formation_energy_eV_per_atom": -0.339, "energy_above_hull_meV_per_atom": 9, "cohesive_energy_eV_per_atom": 3.32, "band_gap_eV": 0.0, "states_at_fermi_level_per_eV_per_atom": 0.5, "unenhanced_sommerfeld_coefficient_mJ_per_K2_per_mol_of_atoms": 1.17, "density_g_per_cm3": 5.08, "volume_Å3_per_atom": 23.35, "magnetic_order": "none", "formation_energy_with_spin_orbit_eV_per_atom": -0.33, "band_gap_with_spin_orbit_eV": 0.0, "states_at_fermi_level_with_spin_orbit_per_eV_per_atom": 0.51, "dimensions_of_bonding": 3, "is_polar": false, "nearest_neighbours_Å": {"Mg–Ir": 2.67, "La–Ir": 2.74, "Mg–Mg": 2.91}, "neighbours": {"La": "1 Ir at 2.74 Å and 10 Mg (4 at 3.47, 4 at 3.59 and 2 at 3.62 Å)", "Mg1": "2 Ir at 2.67 Å (180° apart) and 8 Mg (4 at 3.07 and 4 at 3.17 Å)", "Mg2": "8 Mg (2 at 2.91, 4 at 3.07 and 2 at 3.31 Å), 2 Ir at 2.91 Å and 2 La at 3.62 Å [distorted cuboctahedron]", "Mg3": "2 Ir at 2.76 Å, 6 Mg at 2.91 to 3.31 Å and 4 La (2 at 3.47 and 2 at 3.59 Å)", "Ir": "8 Mg (2 at 2.67, 4 at 2.76 and 2 at 2.91 Å) and 1 La at 2.74 Å"}, "lowest_mixture_of_other_formulas": [{"formula": "LaMgIr", "space_group": "Pnma", "share_of_atoms": 0.391, "formation_energy_eV_per_atom": -0.656, "structure_is_by_analogy": true}, {"formula": "La2Mg17", "space_group": "P6_3/mmc", "share_of_atoms": 0.345, "formation_energy_eV_per_atom": -0.093, "structure_is_from": "the Materials Project"}, {"formula": "Mg44Ir7", "space_group": "F-43m", "share_of_atoms": 0.264, "formation_energy_eV_per_atom": -0.228, "structure_is_from": "the Materials Project"}], "energy_above_that_mixture_meV_per_atom": 9}, "notes_on_the_results": {"notes": ["The relaxed crystal is itself among the listed phases, one from Alexandria.", "No lower state came from starting with parallel spins."]}, "run_times": {"relaxation_and_ground_state": ["The learned potential PET-MAD, first guess at the structure, which DFT may not use (12 atoms): 21 s on 4 vCPUs (AMD EPYC).", "r²SCAN single point, 4 runs (12 atoms): from 16 s (128 k-points, light settings) to 24 s (128 k-points, spin-polarised, light settings) on 4 vCPUs (AMD EPYC), summing to 81 s.", "r²SCAN single point (12 atoms, 320 k-points): 10 s on 16 vCPUs (AMD EPYC).", "r²SCAN relaxation, 2 runs (12 atoms, 5 steps): 14 s (144 k-points) and 24 s (320 k-points) on 16 vCPUs (AMD EPYC).", "r²SCAN single point with band energies (12 atoms, 168 k-points, bands at 170 k-points): 14 s on 16 vCPUs (AMD EPYC).", "r²SCAN single point with density of states (12 atoms, 72 k-points, 576-point k-mesh for the density of states): 9 s on 16 vCPUs (AMD EPYC).", "r²SCAN+SOC single point with density of states (12 atoms, 72 k-points, 576-point k-mesh for the density of states): 26 s on 16 vCPUs (AMD EPYC).", "Together these used 33 vCPU-minutes."]}}